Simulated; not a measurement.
{"formula": "Cu3TaTe2Se2", "space_group": "Cmm2", "property": "Seebeck coefficient against doping and temperature", "of": {"carriers": "electrons"}, "method": {"name": "Boltzmann equation at a constant relaxation time, on HSE06's bands with spin–orbit coupling, as our own script fitted them to its levels and r²SCAN's", "program": "The DFT code and BoltzTraP2 26.3.1", "known_error": "In our only tests with gaps over 1 eV in r²SCAN, on three oxides and TiCoSb, whose gaps reach 2.2 eV, it fell short of all 14 measured coefficients, typically by a third."}, "notes": ["BoltzTraP2 interpolated the bands from 285 k-points that symmetry leaves distinct, and misses further points near the edges by about 1 meV.", "Each mass is that of one parabolic band with as many electrons and the same conductivity or Seebeck coefficient.", "The values without an axis are for grains of all orientations side by side.", "While one sign of carrier conducts, the coefficient depends on how the relaxation time changes with energy, and not on its length. The second set of values has scattering in proportion to the density of states, which in doped crystals missed measurements by more, nearly always falling short, and sometimes had the wrong sign.", "The highest power factor is sought among the dopings of 10¹⁷ to 10²¹ per cm³ that give the coefficient the carriers' own sign, and leave the Fermi level within 0.5 eV of the gap.", "Doping only moves the Fermi level in the static crystal's bands, which is crude at 10²¹ per cm³. Phonon drag and polarons are left out, and whether the crystal can be so doped or so heated isn't calculated.", "The remaining notes are on the crystal's structure and ground state.", "r²SCAN+rVV10 puts Cu's and Ag's filled d levels too high, so such a compound's gap is typically 0.6 to 1.1 eV too narrow, and can close."], "caution": "Some of these results are doubtful; see the notes after them.", "structure": {"cell": {"a": 8.081, "b": 8.254, "c": 5.738}, "sites": [["Cu", "2a", 0, 0, 0], ["Cu", "4c", 0.25, 0.25, 0.4886], ["Ta", "2a", 0, 0, 0.495], ["Te", "4d", 0.2685, 0, 0.7599], ["Se", "4e", 0, 0.2414, 0.2489]], "relaxed_in": "r²SCAN+rVV10", "starting_structure": "a calculated one from the Materials Project"}, "values": {"net_doping_per_cm3": [1e+18, 1e+19, 1e+20, 1e+21], "seebeck_coefficient_microvolt_per_K": {"300 K": [-587, -392, -218, -74], "600 K": [-695, -497, -302, -116], "900 K": [-736, -537, -340, -146]}, "seebeck_coefficient_with_scattering_by_density_of_states_microvolt_per_K": {"300 K": [-475, -281, -118, -50], "600 K": [-609, -412, -226, -81], "900 K": [-674, -476, -282, -106]}, "seebeck_coefficient_by_axis_microvolt_per_K": {"a": {"300 K": [-564, -369, -197, -72], "600 K": [-681, -483, -290, -114], "900 K": [-728, -530, -333, -143]}, "b": {"300 K": [-590, -395, -219, -74], "600 K": [-694, -496, -301, -113], "900 K": [-733, -535, -337, -141]}, "c": {"300 K": [-634, -438, -252, -77], "600 K": [-715, -517, -319, -122], "900 K": [-748, -550, -351, -153]}}, "conductivity_over_relaxation_time_1e18_per_ohm_m_s": {"300 K": [0.023, 0.23, 2.3, 22], "600 K": [0.021, 0.21, 2.1, 19], "900 K": [0.018, 0.18, 1.8, 16]}, "conductivity_over_relaxation_time_by_axis_1e18_per_ohm_m_s": {"a": {"300 K": [0.031, 0.31, 2.8, 22], "600 K": [0.024, 0.24, 2.4, 20], "900 K": [0.02, 0.2, 2.0, 17]}, "b": {"300 K": [0.024, 0.24, 2.4, 23], "600 K": [0.022, 0.22, 2.2, 20], "900 K": [0.019, 0.19, 1.9, 17]}, "c": {"300 K": [0.014, 0.15, 1.6, 20], "600 K": [0.017, 0.17, 1.8, 17], "900 K": [0.016, 0.16, 1.6, 15]}}, "undoped_seebeck_coefficient_microvolt_per_K": {"900 K": 406}, "undoped_seebeck_coefficient_with_scattering_by_density_of_states_microvolt_per_K": {"900 K": 912}, "undoped_seebeck_coefficient_by_axis_microvolt_per_K": {"a": {"900 K": 458}, "b": {"900 K": 366}, "c": {"900 K": 377}}, "undoped_conductivity_over_relaxation_time_1e18_per_ohm_m_s": {"900 K": 0.00014}, "undoped_conductivity_over_relaxation_time_by_axis_1e18_per_ohm_m_s": {"a": {"900 K": 0.00016}, "b": {"900 K": 0.00013}, "c": {"900 K": 0.00012}}, "undoped_carriers_of_each_sign_per_cm3": {"900 K": 2200000000000000.0}, "fermi_level_above_the_conduction_band_bottom_eV": {"300 K": [-0.1, -0.04, 0.03, 0.15], "600 K": [-0.27, -0.15, -0.03, 0.14], "900 K": [-0.47, -0.29, -0.11, 0.1]}, "conductivity_mass_in_electron_masses": {"300 K": [1.2, 1.2, 1.2, 1.3], "600 K": [1.3, 1.3, 1.3, 1.5], "900 K": [1.5, 1.5, 1.6, 1.8]}, "seebeck_mass_in_electron_masses": {"300 K": [2.1, 2.1, 2.4, 2.6], "600 K": [2.4, 2.4, 2.4, 2.2], "900 K": [2.2, 2.2, 2.2, 2.0]}, "highest_power_factor_over_relaxation_time_1e10_W_per_m_K2_s": {"300 K": 15, "600 K": 30, "900 K": 36}, "doping_at_that_power_factor_per_cm3": {"300 K": 4e+20, "600 K": 5e+20, "900 K": 6e+20}, "seebeck_coefficient_at_that_power_factor_microvolt_per_K": {"300 K": -125, "600 K": -168, "900 K": -184}, "gap_of_these_bands_eV": 1.73}, "ground_state": {"method": "r²SCAN+rVV10", "program": "dft", "energy_above_hull_meV_per_atom": 2, "magnetic_order": "none"}, "notes_on_the_results": {"notes": ["The bands are r²SCAN's, corrected by a fit to HSE06's own levels at 38 k-points. Near the edges the fit misses a point that is left out of it by about 7 meV, on average.", "The bands have a gap of 1.73 eV, against a gap of 1.26 eV in r²SCAN with spin–orbit coupling.", "Within 0.3 eV of their bottom, the conduction bands have minima at the zone-boundary point k = (0, 0, 0.5) (one valley) and at the zone-boundary point k = (0.5, 0.5, 0) (2 valleys, 0.05 eV higher). Here k is in the reciprocal axes of the conventional cell. Valleys with a barrier of under 15 meV between them count as one.", "The undoped values hang on the gap, and the coefficient above all on the assumption that electrons and holes have the same relaxation time. At 900 K they hold only for a perfect crystal, since a real one's defects can outnumber so few carriers. At 900 K the coefficient can be tens of μV/K off, since the sums count no state over 18 kT from the Fermi level. At 300 and 600 K the gap is too wide for the sums to give them."]}, "run_times": {"this_property": ["r²SCAN single point, 2 runs (8 atoms): 10 s (48 k-points) and 27 s (200 k-points) on 4 vCPUs (AMD EPYC).", "r²SCAN single point with band energies, 2 runs (8 atoms, 48 k-points): 15 s (bands at 17 k-points) and 26 s (bands at 77 k-points) on 4 vCPUs (AMD EPYC).", "r²SCAN+SOC single point with band energies, 4 runs (8 atoms, 48 k-points): from 35 s (bands at 45 k-points) to 79 s (bands at 99 k-points) on 16 vCPUs (Intel Xeon), summing to 3.5 min.", "r²SCAN+SOC single point with band energies, 3 runs (8 atoms, 48 k-points): from 66 s (bands at 8 k-points) to 77 s (bands at 7 k-points) on 4 vCPUs (Intel Xeon), summing to 3.6 min.", "Gaussian-process model of a hybrid's correction to the bands, 3 runs: 1 to 2 s each on 4 vCPUs (AMD EPYC), summing to 4 s.", "HSE06+SOC single point with band energies, 2 runs (8 atoms, 3×3×3 k-mesh, light settings): 3.2 min (bands at 12 k-points) and 3.9 min (bands at 18 k-points) on 16 vCPUs (Intel Xeon).", "BoltzTraP2, band interpolation and Boltzmann transport (8 atoms, 16 bands, 285 irreducible k-points): 9 s on 4 vCPUs (AMD EPYC).", "BoltzTraP2, band interpolation and search for valleys (8 atoms, 16 bands, 285 irreducible k-points): 3 s on 4 vCPUs (AMD EPYC).", "Together these used 3.2 vCPU-hours."]}}